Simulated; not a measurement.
{"property": "formation energy and charge levels of a defect in a 2D semiconductor or insulator", "host": "monolayer PdS₂ (pentagonal)", "formula": "PdS2", "defect": "Ag on a site of Pd", "symbol": "Ag_Pd", "series": ["Atoms on a site of Pd, in monolayer PdS₂, with what is put in changing", "Monolayers with Ag on the site of a cation, with the host changing"], "method": "Plane-wave PAW DFT in our DFT code, on a free-standing monolayer that repeats only in its plane, with no symmetry and no vibrations. r²SCAN+rVV10 made 60 rough relaxations in a cell of 48 sites at one k-point, from different sites, remade bonds, random moves and net spins, and from the lowest neutral shapes among 120 relaxations in the learned potential PET-MAD and in another. r²SCAN+rVV10 relaxed the lowest few at each charge in the main cell of 72 sites at Γ, and HSE06, which has no dispersion here, relaxed the lowest few of those, and each charge's shape at the next. r²SCAN+rVV10 also tried HSE06's lowest. rev-vdW-DF2 relaxed only r²SCAN+rVV10's lowest, or failing that HSE06's. Each of these three functionals has its own lattice, which is held. Forces were brought under 0.025 eV/Å. The charges from −2 to +2 were tried. The screened hybrid is a single point on HSE06's structure. It is r²SCAN with a share of exact exchange that follows the sheet's calculated screening, from 7% at short range to 100% at long range. Spin–orbit coupling is only in the values that name it, which are single points with any moment along the normal. Each listed charge's lowest state in the main cell was tested by our DFT code's search for lower electronic states. A charged cell is corrected to a lone defect by our own form of the dielectric-slab correction (after Komsa and others, Phys. Rev. X 4, 031044), with r²SCAN+rVV10's static polarisabilities and the far atoms' potentials.", "lab_check_and_known_error": "This kind missed its lab check for levels, sites and ionisation energies, and passed it for the type of doping. The levels were measured by tunnelling in Mo and W dichalcogenides on substrates, while these sheets are free, and are themselves uncertain by 0.1 to 0.35 eV. With spin–orbit shifts added, HSE06's one-electron levels missed 21 measured depths by 0.30 eV on average (14% of the gap, against a mark of 10%), mostly by being shallower, and ordered 87% of clearly different pairs rightly. Its charge transition levels missed 12 by 0.29 eV (15%), the screened hybrid's by 0.27 (14%), and both ordered only 55% rightly. HSE06 had the measured type of doping in 24 of 26 cases, and the site, shape or spin in 10 of 14, some of them measured on thicker crystals, and two hosts' ionisation energies missed by 3% on average. Before doubtful measurements were set aside those were 25 of 29, 10 of 15 and, for three hosts, 6%. No formation energy was checked against a measurement. In r²SCAN+rVV10, and mostly in Mo and W dichalcogenides, a cell about twice as large moved formation energies and levels by 0.02 eV on average (under 1% of the mean energy or gap), though a shallow carrier's can move by 0.2. In that functional VASP repeated 49 formation energies to 0.02 eV on average (0.7% of their mean size), and 99 levels to under 0.01 eV (0.3% of the gap). In 59 cases from across this kind, a search with three times the starts found an HSE06 state that was over 0.1 eV lower (4% of a typical gap) at 10 of 195 charges, by up to 0.85 eV, though at none in a Mo or W dichalcogenide.", "definitions": "A defect counts as named while its guests stay near their sites and no other atom leaves its own by most of a bond. Other defects of the same atoms, such as swaps, weren't searched in full. Charge transition levels are thermodynamic, between the lowest shapes and spins found at each charge, and include the weakly screened energy of charging a sheet in vacuum. Of the band gaps, only the screened hybrid's and G₀W₀'s have that energy too, so a level just beyond another method's edge (a negative depth) can be inside a free sheet's gap. The screened hybrid's depths can be a few tenths of an eV too large, as its gap is mostly wider than G₀W₀'s and lacks spin–orbit coupling. A substrate or a dielectric would narrow the gap, and make donors and acceptors shallower. A carrier spreads over the cell if its mean weight on the outer half of the atoms is over 60% of that on all. A charge that is only such a carrier isn't counted, and a method that doesn't hold a charge has no value for its levels. A defect that is positive at mid-gap acts as a donor, and one that is negative as an acceptor, while a neutral one may still be a deep trap. There two charges are given where a level lies within 0.1 eV, and a neutral defect's spread carrier counts as given up. The screening length is 2π times the in-plane polarisability. One-electron levels are Kohn–Sham eigenvalues above that method's valence band, aligned by the far atoms with no charge correction. They're among the ten bands on either side of the last filled one, less those that spread over the cell. Without spin or spin–orbit coupling each holds two electrons. HSE06's solid reservoirs have r²SCAN+rVV10's cells, which are scaled to its own minimum unless they hold layers, chains or molecules. In a limit that is rich in one of the host's elements, the monolayer sets the other's, and no further compound is considered. A method in which the monolayer is unstable against its elements has no such limits. Heights count from the bent sheet, and nearest atoms are in Å from the defect's middle, with z along the normal. Moments are Hirshfeld's. A small v is a vacancy.", "notes": ["HSE06 suits metals poorly, so its formation energies that rest on metallic Pd are less sure, though the levels don't rest on that. In HSE06, r²SCAN+rVV10 and rev-vdW-DF2 that metal has a cohesion of about 3.0, 4.4 and 4.0 eV an atom.", "At the charge +2, r²SCAN+rVV10 didn't hold a further hole at the defect.", "At the charge -2, r²SCAN+rVV10 didn't hold a further electron at the defect."], "host_values": {"lattice_constants_Å": {"HSE06": [5.427, 5.524], "r²SCAN+rVV10": [5.407, 5.526], "rev-vdW-DF2": [5.435, 5.551]}, "bonds_in_HSE06_Å": {"S–S": [2.08], "Pd–S": [2.31, 2.32]}, "band_gap_eV": {"HSE06": 2.19, "screened hybrid": 2.76, "r²SCAN+rVV10": 1.44, "rev-vdW-DF2": 1.3, "r²SCAN+rVV10 with spin–orbit coupling": 1.41, "G₀W₀ from r²SCAN, on HSE06's structure": 2.49}, "valence_band_from_the_vacuum_eV": {"HSE06": -6.2, "screened hybrid": -6.53, "r²SCAN+rVV10": -5.75, "rev-vdW-DF2": -5.78, "r²SCAN+rVV10 with spin–orbit coupling": -5.75}, "static_screening_length_in_r²SCAN+rVV10_Å": 24.8, "formation_energy_eV_per_formula_unit": {"HSE06": -1.29, "r²SCAN+rVV10": -0.65, "rev-vdW-DF2": -0.58}}, "formation_energy_when_neutral_eV": {"from fcc Ag and fcc Pd": {"HSE06": 1.78, "r²SCAN+rVV10": 1.37, "rev-vdW-DF2": 1.31}, "on the two limits": "They are lower bounds, since a guest's own compounds with the host's elements may form first, which can raise them by several eV.", "S-rich, with Ag from fcc Ag": {"HSE06": 0.5, "r²SCAN+rVV10": 0.72, "rev-vdW-DF2": 0.73}, "Pd-rich, with Ag from fcc Ag": {"HSE06": 1.78, "r²SCAN+rVV10": 1.37, "rev-vdW-DF2": 1.31}}, "charge_with_the_Fermi_level_at_mid_gap": {"HSE06": "0", "screened hybrid": "0", "r²SCAN+rVV10": "0", "rev-vdW-DF2": "0"}, "charges_stable_within_the_gap": {"HSE06": [1, 0, -1], "screened hybrid": [1, 0, -1]}, "charge_transition_levels": [{"transition": "(+1/0)", "from_the_vacuum_eV": {"HSE06": -6.01, "screened hybrid": -5.97, "r²SCAN+rVV10": -5.8, "rev-vdW-DF2": -5.82, "r²SCAN+rVV10 with spin–orbit coupling": -5.79}, "above_the_valence_band_eV": {"HSE06": 0.19, "screened hybrid": 0.56, "r²SCAN+rVV10": -0.04, "rev-vdW-DF2": -0.04, "r²SCAN+rVV10 with spin–orbit coupling": -0.05}, "below_the_conduction_band_eV": {"HSE06": 2.0, "screened hybrid": 2.2, "r²SCAN+rVV10": 1.48, "rev-vdW-DF2": 1.34, "r²SCAN+rVV10 with spin–orbit coupling": 1.46}}, {"transition": "(0/-1)", "from_the_vacuum_eV": {"HSE06": -4.45, "screened hybrid": -4.43, "r²SCAN+rVV10": -4.35, "rev-vdW-DF2": -4.48, "r²SCAN+rVV10 with spin–orbit coupling": -4.35}, "above_the_valence_band_eV": {"HSE06": 1.75, "screened hybrid": 2.1, "r²SCAN+rVV10": 1.4, "rev-vdW-DF2": 1.3, "r²SCAN+rVV10 with spin–orbit coupling": 1.4}, "below_the_conduction_band_eV": {"HSE06": 0.43, "screened hybrid": 0.66, "r²SCAN+rVV10": 0.04, "rev-vdW-DF2": 0.0, "r²SCAN+rVV10 with spin–orbit coupling": 0.01}}], "agreement_of_the_methods": "HSE06, r²SCAN+rVV10 and rev-vdW-DF2 agree on the sign of the formation energy from the elements, and span 0.47 eV, or 26% of the largest. HSE06, screened hybrid, r²SCAN+rVV10 and rev-vdW-DF2 agree on its charge at mid-gap. From the vacuum, the 4 functionals' (+1/0) levels span 0.21 eV, or 10% of HSE06's gap. From the vacuum, the 4 functionals' (0/-1) levels span 0.13 eV, or 6% of HSE06's gap.", "states": [{"charge": 1, "method": "HSE06", "net_spin_μB": 0, "structure": "One Ag lies on a site of Pd, with 4 S at 2.40 Å.", "Bader_charges_e": ["Ag +0.56"], "one_electron_levels_in_the_gap_eV": {"HSE06": ["0.82: empty, 69% on S, 18% on Ag, 13% on Pd", "2.11: empty, 53% on S, 47% on Pd"], "r²SCAN+rVV10 with spin–orbit coupling": ["0.35 (×2): empty", "1.36 (×2): empty"]}, "charge_correction_eV": 0.73, "nearest_atoms": ["Ag 0.00 0.00 -0.02", "S -0.55 2.23 0.65", "S 0.55 -2.23 -0.68", "S -2.22 -0.61 0.67", "S 2.22 0.61 -0.70", "S 3.28 -0.62 0.58", "S -3.28 0.62 -0.61", "S -0.57 -3.38 0.63", "S 0.57 3.39 -0.65"]}, {"charge": 0, "method": "HSE06", "net_spin_μB": 1, "structure": "One Ag lies on a site of Pd, with 4 S at 2.46 (×2) and 2.49 (×2) Å. The sheet bends by 0.2 Å across the cell.", "largest_moments_μB": ["Ag 0.22", "S 0.15", "S 0.15", "S 0.14", "S 0.14"], "Bader_charges_e": ["Ag +0.54"], "one_electron_levels_in_the_gap_eV": {"HSE06": ["0.49: up, filled, 71% on S, 15% on Ag, 13% on Pd", "1.47: down, empty, 66% on S, 21% on Ag, 13% on Pd"], "r²SCAN+rVV10 with spin–orbit coupling": ["0.47: filled", "0.87: empty"]}, "nearest_atoms": ["Ag 0.00 0.00 0.00", "S -0.54 2.27 0.78", "S 0.54 -2.27 -0.78", "S -2.24 -0.66 0.86", "S 2.24 0.66 -0.86", "S -3.28 0.60 -0.42", "S 3.28 -0.60 0.41", "S 0.54 3.39 -0.59", "S -0.53 -3.39 0.59"]}, {"charge": -1, "method": "HSE06", "net_spin_μB": 0, "structure": "One Ag lies on a site of Pd, with 4 S at 2.51 (×2) and 2.66 (×2) Å. The sheet bends by 0.5 Å across the cell.", "Bader_charges_e": ["Ag +0.45"], "one_electron_levels_in_the_gap_eV": {"HSE06": ["0.02: filled, 71% on S, 28% on Pd", "0.12: filled, 69% on S, 27% on Pd", "0.18: filled, 72% on S, 26% on Pd", "1.07: filled, 68% on S, 20% on Ag, 12% on Pd"], "r²SCAN+rVV10 with spin–orbit coupling": ["0.07 (×2): filled", "0.12 (×2): filled", "0.97 (×2): filled"]}, "charge_correction_eV": 0.72, "nearest_atoms": ["Ag 0.00 0.00 0.00", "S 0.50 -2.31 -0.86", "S -0.50 2.31 0.86", "S 2.30 0.72 -1.12", "S -2.30 -0.72 1.13", "S -3.26 0.56 -0.18", "S 3.27 -0.57 0.18", "S 0.51 3.39 -0.59", "S -0.50 -3.40 0.59"]}], "lowest_neutral_shapes_of_the_search": [{"method": "r²SCAN+rVV10, roughly, in the small cell", "above_the_lowest_eV": 0.0, "net_spin_μB": 1, "structure": "One Ag lies on a site of Pd, with 4 S at 2.46 (×2) and 2.50 (×2) Å. The sheet bends by 0.2 Å across the cell."}, {"method": "r²SCAN+rVV10, roughly, in the small cell", "above_the_lowest_eV": 1.07, "net_spin_μB": 1, "structure": "One S lies 0.13 Å inwards and 0.92 Å sideways from a site of S, with 1 S at 2.06 Å and 2 Pd at 2.37 and 2.40 Å. One Ag lies 0.57 Å along the normal and 0.13 Å sideways from a site of Pd, with 4 S at 2.48 (×3) and 2.56 Å. Those two sites are 2.33 Å apart. Of the host's atoms, these have drawn apart: Pd–S from 2.33 to 3.39 Å. The sheet bends by 0.5 Å across the cell."}], "run_times": ["r²SCAN+rVV10 single point in our DFT code (48 atoms): 17 s on 4 vCPUs (AMD EPYC).", "r²SCAN+rVV10 rough relaxations of the search, up to eight in turn, in our DFT code, 15 runs (48 atoms): 38 to 790 s each on 4 vCPUs (AMD EPYC 9755).", "relaxations with a learned potential, and not DFT (48 atoms): 6 s on one shared H100.", "relaxations with the learned potential PET-MAD, and not DFT (48 atoms): 103 s on 16 vCPUs (AMD EPYC).", "r²SCAN+rVV10 single point in our DFT code, 5 runs (72 atoms): 18 to 175 s each on 16 vCPUs (AMD EPYC, Intel Xeon Platinum 8259CL, Intel Xeon Platinum 8488C).", "r²SCAN+rVV10 relaxation in our DFT code, 6 runs (72 atoms): 57 to 132 s each on 16 vCPUs (AMD EPYC 9755, Intel Xeon 6975P-C, Intel Xeon Platinum 8488C).", "HSE06 single point in our DFT code (72 atoms): 10 s on one H200.", "HSE06 relaxation in our DFT code, 5 runs (72 atoms): 12 to 18 s each on one H100.", "HSE06 search for a lower electronic state in our DFT code, 3 runs (72 atoms): 21 to 37 s each on one H100.", "r²SCAN+rVV10 search for a lower electronic state in our DFT code, 3 runs (72 atoms): 138 to 181 s each on 16 vCPUs (AMD EPYC 9755, Intel Xeon Platinum 8488C).", "screened hybrid single point in our DFT code (72 atoms): 20 s on one H100.", "screened hybrid single point with a search for a lower electronic state in our DFT code, 3 runs (72 atoms): 27 to 62 s each on one H100.", "rev-vdW-DF2 single point in our DFT code (72 atoms): 16 s on 16 vCPUs (AMD EPYC).", "rev-vdW-DF2 relaxation with a search for a lower electronic state in our DFT code, 3 runs (72 atoms): 42 to 110 s each on 16 vCPUs (Intel Xeon 6975P-C).", "r²SCAN+rVV10 spin–orbit single point in our DFT code (72 atoms): 13 s on one H100.", "r²SCAN+rVV10 spin–orbit single point with a search for a lower electronic state in our DFT code, 3 runs (72 atoms): 17 to 19 s each on one H100."]}